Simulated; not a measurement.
{"material": "amorphous Sc₀.₈Ta₀.₂O₁.₂₄N₀.₃₁ on Si₃Ge", "family": "amorphous insulators on silicon, germanium and other cubic channels", "design": {"channel": "Si3Ge", "host": "Sc", "guest": "Ta", "share": 0.2, "nitrogen": 0.2}, "what": "one cell of amorphous Sc₀.₈Ta₀.₂O₁.₂₄N₀.₃₁", "formula": "Sc32Ta8N12O50", "method": "Quenched from the melt with the learned potential PET-MAD, which also gave the vibrations, and relaxed with its cell in r²SCAN (our DFT code). The gap with vibrations is from one snapshot, so its difference from the gap at rest is noisy. A gap is at Γ. It passes over one filled level for every 20 anions, and up to as many empty ones that are spread over fewer than ten atoms. The optical permittivity is from r²SCAN in VASP.", "check_against_measurements": {"summary": "This method failed its check, against internal photoemission from one group on 12 channels and photoemission from seven groups on silicon. Between channels, a change in the insulator's conduction edge over the channel's valence edge was 0.68 eV off (root mean square), where 0.5 was allowed and predicting no change gives 0.70. A change of insulator was 0.69 eV off for electrons, against 0.64, and 0.87 for holes, against 0.92. Without silica, both were about twice as far off as predicting no change. Against internal photoemission, the conduction edges of insulators other than silica lay 0.5 eV too low on silicon, on average, and 0.5 eV too high on germanium. Barriers for holes were 0.7 eV too high on average, and Al₂O₃'s and HfO₂'s on silicon 0.9 to 2.3 eV too high. Nine of the alloy channels weren't compared, SiGe among them. The channel's gap, which the barrier for electrons subtracts, is unchecked, as are the density, the permittivity and the bonds.", "properties": {}}, "caveats": ["By our own rule, a cell is partly crystallised if its cations' strongest Bragg peak is over half a perfect crystal's. Glassy ones have 0.15 to 0.4 of it, and some lie between.", "The hybrid's gaps of these glasses can miss those of real films by about 2 eV either way. Silica's is 9.9 eV against a measured 8.9 (Afanas'ev and Stesmans, 2000)."], "quench_ps": 13.8, "partly_crystallised": false, "gap_ev": {"r2scan": 3.353, "hse06": 4.258, "dielectric_dependent_pbe0": 4.835, "dielectric_dependent_pbe0_with_vibrations": 4.635}, "cations": {"Sc": {"anions_around": 5.438, "median_bond_angstrom": 2.1}, "Ta": {"anions_around": 5.25, "median_bond_angstrom": 1.973}}, "largest_force_left_ev_angstrom": 0.03, "structure_from_learned_potential": {"lattice_angstrom": [[11.195, 0.0, 0.0], [0.0, 11.195, 0.0], [0.0, 0.0, 11.195]], "sites_fractional": [["O", 0.5053, 0.0875, 0.1753], ["Sc", 0.5823, 0.0519, 0.5889], ["Sc", 0.8893, 0.5222, 0.6835], ["O", 0.6651, 0.3936, 0.2012], ["Sc", 0.5754, 0.5121, 0.3104], ["O", 0.5645, 0.3902, 0.4547], ["O", 0.4, 0.5241, 0.3491], ["Sc", 0.6485, 0.0558, 0.3211], ["O", 0.1887, 0.265, 0.002], ["O", 0.7452, 0.1724, 0.2191], ["Sc", 0.1532, 0.3283, 0.6856], ["O", 0.0498, 0.1763, 0.6225], ["O", 0.9934, 0.7125, 0.1118], ["O", 0.2897, 0.2907, 0.2705], ["Ta", 0.9397, 0.6485, 0.9582], ["Sc", 0.4375, 0.6169, 0.0304], ["O", 0.0057, 0.9532, 0.4859], ["N", 0.3358, 0.0265, 0.9573], ["Sc", 0.3649, 0.9064, 0.4828], ["N", 0.1092, 0.618, 0.9321], ["O", 0.7333, 0.8966, 0.8438], ["Sc", 0.7137, 0.5163, 0.0596], ["O", 0.7923, 0.1777, 0.7742], ["Ta", 0.2301, 0.6123, 0.8128], ["N", 0.4206, 0.8396, 0.3086], ["O", 0.6057, 0.2296, 0.637], ["O", 0.9422, 0.1876, 0.9733], ["O", 0.6985, 0.3425, 0.9675], ["O", 0.4765, 0.5872, 0.5993], ["O", 0.9274, 0.9851, 0.2736], ["Sc", 0.8205, 0.3307, 0.3081], ["Sc", 0.1484, 0.609, 0.5152], ["Sc", 0.6254, 0.2461, 0.0953], ["N", 0.7481, 0.0409, 0.4922], ["O", 0.604, 0.5891, 0.937], ["O", 0.9166, 0.7498, 0.3292], ["O", 0.4976, 0.0903, 0.4311], ["Sc", 0.8698, 0.8369, 0.1637], ["O", 0.167, 0.6806, 0.6746], ["Sc", 0.0935, 0.4292, 0.9532], ["Ta", 0.329, 0.0568, 0.7833], ["O", 0.5232, 0.8791, 0.5648], ["O", 0.9751, 0.5719, 0.5346], ["O", 0.2482, 0.7658, 0.4614], ["O", 0.5747, 0.6135, 0.1608], ["Sc", 0.8563, 0.3216, 0.8756], ["Sc", 0.83, 0.6296, 0.4317], ["O", 0.1112, 0.0916, 0.1627], ["Ta", 0.6533, 0.7668, 0.9235], ["Sc", 0.8365, 0.0405, 0.8881], ["Sc", 0.868, 0.1476, 0.6068], ["O", 0.2823, 0.9727, 0.6412], ["Sc", 0.4007, 0.4578, 0.5123], ["Sc", 0.2883, 0.4798, 0.2126], ["N", 0.7168, 0.8943, 0.2853], ["Sc", 0.602, 0.2408, 0.8234], ["O", 0.5022, 0.0611, 0.7696], ["O", 0.8624, 0.5074, 0.2932], ["Sc", 0.5802, 0.7802, 0.2412], ["Ta", 0.6892, 0.3689, 0.5747], ["N", 0.778, 0.718, 0.0285], ["N", 0.9, 0.4884, 0.9886], ["O", 0.3126, 0.6524, 0.1514], ["N", 0.3882, 0.6578, 0.8582], ["Sc", 0.3724, 0.1346, 0.3094], ["Sc", 0.0142, 0.5837, 0.2298], ["O", 0.9008, 0.9641, 0.0382], ["O", 0.9963, 0.391, 0.7718], ["Sc", 0.357, 0.3381, 0.9131], ["O", 0.1176, 0.4491, 0.1429], ["Sc", 0.0894, 0.0051, 0.6475], ["Sc", 0.1486, 0.0908, 0.9844], ["Ta", 0.8417, 0.9059, 0.4254], ["Sc", 0.1004, 0.9838, 0.3228], ["Sc", 0.6062, 0.7183, 0.562], ["Sc", 0.8267, 0.8199, 0.7095], ["O", 0.7511, 0.4054, 0.7388], ["O", 0.2569, 0.0394, 0.393], ["N", 0.5422, 0.8532, 0.0259], ["O", 0.1648, 0.5944, 0.3271], ["Sc", 0.9119, 0.1133, 0.1469], ["O", 0.2248, 0.4401, 0.5577], ["N", 0.227, 0.4403, 0.8195], ["Sc", 0.1337, 0.2708, 0.1836], ["N", 0.8178, 0.2998, 0.4961], ["N", 0.7884, 0.7856, 0.5381], ["O", 0.6628, 0.092, 0.9737], ["O", 0.4842, 0.2181, 0.973], ["Sc", 0.5219, 0.5637, 0.7742], ["O", 0.736, 0.5412, 0.5658], ["O", 0.1467, 0.0323, 0.8181], ["O", 0.8992, 0.6742, 0.7868], ["O", 0.3844, 0.4476, 0.0594], ["Ta", 0.2775, 0.7496, 0.2887], ["O", 0.4927, 0.3866, 0.7986], ["O", 0.6375, 0.6624, 0.3827], ["Ta", 0.5017, 0.0242, 0.0122], ["O", 0.6441, 0.7131, 0.7465], ["O", 0.9194, 0.9768, 0.719], ["O", 0.2959, 0.2177, 0.7555], ["O", 0.9674, 0.2626, 0.246], ["O", 0.1647, 0.8527, 0.2303]]}, "structure_after_r2scan": {"lattice_angstrom": [[11.236, 0.127, 0.011], [0.127, 11.138, 0.078], [0.011, 0.078, 11.16]], "sites_fractional": [["O", 0.5141, 0.0915, 0.1686], ["Sc", 0.5861, 0.0529, 0.5789], ["Sc", 0.8806, 0.5213, 0.6835], ["O", 0.6636, 0.3932, 0.2033], ["Sc", 0.5724, 0.5145, 0.3095], ["O", 0.5584, 0.3944, 0.4591], ["O", 0.3961, 0.536, 0.3476], ["Sc", 0.65, 0.0562, 0.3118], ["O", 0.1873, 0.2663, 0.0038], ["O", 0.7509, 0.1727, 0.2173], ["Sc", 0.1504, 0.329, 0.6826], ["O", 0.0518, 0.1725, 0.6241], ["O", 0.9946, 0.7116, 0.1094], ["O", 0.2929, 0.2895, 0.2684], ["Ta", 0.9374, 0.6477, 0.9584], ["Sc", 0.4332, 0.6198, 0.0285], ["O", 0.0078, 0.9515, 0.4873], ["N", 0.3307, 0.0366, 0.9677], ["Sc", 0.3643, 0.9024, 0.4835], ["N", 0.1059, 0.6169, 0.9301], ["O", 0.7338, 0.8991, 0.8447], ["Sc", 0.7136, 0.5159, 0.0614], ["O", 0.8003, 0.1809, 0.7734], ["Ta", 0.2235, 0.6108, 0.8088], ["N", 0.4244, 0.8331, 0.311], ["O", 0.604, 0.2238, 0.6431], ["O", 0.9482, 0.1883, 0.9746], ["O", 0.7012, 0.347, 0.9704], ["O", 0.4759, 0.5952, 0.5976], ["O", 0.9319, 0.9801, 0.2732], ["Sc", 0.8209, 0.3298, 0.308], ["Sc", 0.1396, 0.6101, 0.5158], ["Sc", 0.6251, 0.244, 0.0958], ["N", 0.7502, 0.0399, 0.4903], ["O", 0.6025, 0.5934, 0.9365], ["O", 0.9227, 0.7422, 0.33], ["O", 0.5036, 0.0957, 0.4231], ["Sc", 0.8738, 0.8367, 0.1641], ["O", 0.1536, 0.6857, 0.6744], ["Sc", 0.0916, 0.4278, 0.9542], ["Ta", 0.3218, 0.0543, 0.787], ["O", 0.5238, 0.8838, 0.5655], ["O", 0.9699, 0.5631, 0.5356], ["O", 0.2545, 0.7583, 0.4666], ["O", 0.5712, 0.615, 0.1591], ["Sc", 0.8595, 0.3211, 0.8776], ["Sc", 0.8274, 0.6249, 0.4288], ["O", 0.1135, 0.0908, 0.1659], ["Ta", 0.6536, 0.7685, 0.9233], ["Sc", 0.8364, 0.0404, 0.8897], ["Sc", 0.8719, 0.1456, 0.6074], ["O", 0.2833, 0.9738, 0.641], ["Sc", 0.398, 0.4688, 0.5133], ["Sc", 0.2869, 0.4776, 0.2111], ["N", 0.7216, 0.8918, 0.2855], ["Sc", 0.6108, 0.2528, 0.8274], ["O", 0.4969, 0.0436, 0.802], ["O", 0.8607, 0.5059, 0.2893], ["Sc", 0.5831, 0.7825, 0.2348], ["Ta", 0.6835, 0.3669, 0.5771], ["N", 0.7765, 0.7184, 0.0323], ["N", 0.9008, 0.4874, 0.9896], ["O", 0.3073, 0.652, 0.1483], ["N", 0.381, 0.6534, 0.8549], ["Sc", 0.3772, 0.1297, 0.2995], ["Sc", 0.0136, 0.5865, 0.2338], ["O", 0.9083, 0.9643, 0.0381], ["O", 0.9926, 0.3903, 0.7695], ["Sc", 0.3579, 0.3426, 0.9124], ["O", 0.1176, 0.4497, 0.1452], ["Sc", 0.0901, 0.9978, 0.6492], ["Sc", 0.1448, 0.0922, 0.9873], ["Ta", 0.8439, 0.9046, 0.4247], ["Sc", 0.1052, 0.9823, 0.3245], ["Sc", 0.6074, 0.7209, 0.5582], ["Sc", 0.8234, 0.8212, 0.7081], ["O", 0.7418, 0.4034, 0.7423], ["O", 0.2629, 0.0366, 0.3899], ["N", 0.5421, 0.8565, 0.0224], ["O", 0.1638, 0.5919, 0.3304], ["Sc", 0.9161, 0.1132, 0.1485], ["O", 0.2239, 0.4449, 0.5585], ["N", 0.2222, 0.4386, 0.8173], ["Sc", 0.1347, 0.2713, 0.187], ["N", 0.812, 0.2995, 0.4975], ["N", 0.7904, 0.7825, 0.536], ["O", 0.6714, 0.1017, 0.9708], ["O", 0.4887, 0.2247, 0.9695], ["Sc", 0.5222, 0.5691, 0.7731], ["O", 0.7305, 0.5397, 0.5661], ["O", 0.1487, 0.0237, 0.8219], ["O", 0.8927, 0.6728, 0.7873], ["O", 0.385, 0.4479, 0.0589], ["Ta", 0.2842, 0.7408, 0.2935], ["O", 0.4913, 0.3919, 0.7946], ["O", 0.6404, 0.6612, 0.3792], ["Ta", 0.501, 0.0292, 0.9918], ["O", 0.6437, 0.7179, 0.7437], ["O", 0.9203, 0.9747, 0.7194], ["O", 0.2952, 0.2158, 0.7538], ["O", 0.9694, 0.2599, 0.2499], ["O", 0.1689, 0.8466, 0.2386]]}, "run_times": ["r²SCAN and HSE06 on the channel's crystal in our DFT code (8 atoms): 120 s on 16 vCPUs (Intel Xeon).", "melt, quench and vibrations of the glass with PET-MAD, 6 runs (102 atoms): 1,749 to 1,848 s each on 4 vCPUs (AMD EPYC).", "r²SCAN relaxation of the glass in our DFT code, 6 runs (102 atoms): 150 to 607 s each on 16 vCPUs (AMD EPYC).", "levels of the glass in our DFT code, once with HSE06 and twice with dielectric-dependent PBE0, 6 runs (102 atoms): 208 to 422 s each on 16 vCPUs (AMD EPYC, Intel Xeon).", "melt and quench of the insulator on the channel with PET-MAD, 10 runs (230 atoms): 471 to 2,065 s each on 16 vCPUs (AMD EPYC, Intel Xeon).", "r²SCAN relaxation of the stack in our DFT code, 10 runs (230 atoms): 174 to 432 s each on 16 vCPUs (AMD EPYC, Intel Xeon)."]}